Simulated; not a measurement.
{"material": "amorphous Al₀.₉Be₀.₁O₀.₈₈N₀.₃₈ on GaN", "family": "amorphous insulators on GaN and silicon carbide", "design": {"channel": "GaN", "host": "Al", "guest": "Be", "share": 0.1, "nitrogen": 0.3}, "what": "one periodic stack of amorphous Al₀.₉Be₀.₁O₀.₈₈N₀.₃₈ and GaN(0001), with two interfaces", "formula": "Al56Be6Ga120H18N146O60", "method": "Quenched from the melt with the learned potential PET-MAD, and partly relaxed in r²SCAN with the channel's inner planes held. The barriers use this stack's line-up, HSE06 edges for the channel, and dielectric-dependent PBE0 edges for the vibrating glass. The channel is two mirrored halves, whose backs are capped with hydrogen and face each other across a gap.", "check_against_measurements": {"summary": "Barriers for holes were compared with 18 photoemission values from three groups, mostly of simple oxides on GaN. A change of insulator within one group's values was 0.63 eV off, against 1.03 eV for predicting no change, but among the metal oxides alone it was hardly better than predicting no change. Barriers for electrons failed the same check (1.6 eV off, no better than no change), and oxynitrides, the interface's own dipole and the other properties are unchecked.", "properties": {"barrier for holes": {"bar": "missed, with an error in a change of 0.63 eV, where 0.5 was allowed and predicting no change gives 1.03", "least_change_taken_as_resolved": "0.65 eV"}}, "failed": {"barrier for electrons": "an error in a change of 1.63 eV, against a bar of 0.50 and 1.60 for predicting no change"}}, "known_limit": "Against 12 measured cases on GaN and SiC, ten of this method's conduction edges were within about 0.8 eV, as often high as low. MgO's was about 3 eV too low, and that of an oxide of Al and Ti 1.5 eV too high. So a change in the barrier for electrons between insulators was no better than predicting none.", "caveats": ["By our own rule, a cell is partly crystallised if its cations' strongest Bragg peak is over half a perfect crystal's. Glassy ones have 0.15 to 0.4 of it, and some lie between.", "The hybrid's gaps of these glasses can miss those of real films by about 2 eV either way. Silica's is 9.9 eV against a measured 8.9 (Afanas'ev and Stesmans, 2000), and MgO's barriers on GaN are 2.3 eV for holes and 0.1 for electrons, against a measured 1.2 and 2.8 (Supardan and colleagues, 2019)."], "against_photoemission": "This very pair wasn't compared. In the check's Al₂O₃ on GaN, the insulator's conduction edge over the channel's valence edge is 0.13 eV above the median of 3 series of measurements (whose values span 0.8 eV), and the barrier for holes is within 0.1 eV of the median of 2 series of measurements (whose values span 0.8 eV). Nitrogen moves the valence edge, and this design may miss by another amount.", "quench_ps": 13.8, "partly_crystallised": false, "strongest_bragg_peak_of_the_cations": 0.172, "barriers_ev": {"electrons": 2.531, "holes": -0.002}, "r2scan_gap_at_one_k_point_ev": 0.361, "largest_force_left_ev_angstrom": 0.109, "structure_from_learned_potential": {"lattice_angstrom": [[9.567, 5.524, 0.0], [-9.567, 5.524, 0.0], [0.0, 0.0, 45.958]], "sites_fractional": [["Ga", 0.0075, 0.4989, 0.6106], ["Ga", 0.1689, 0.8306, 0.6097], ["Ga", 0.0095, 0.0006, 0.6097], ["Ga", 0.1742, 0.3259, 0.6086], ["Ga", 0.3362, 0.6621, 0.6076], ["Ga", 0.3386, 0.1636, 0.6105], ["Ga", 0.5078, 0.5022, 0.6124], ["Ga", 0.6684, 0.8312, 0.6094], ["Ga", 0.5059, 0.0003, 0.6085], ["Ga", 0.6776, 0.3355, 0.6097], ["Ga", 0.8373, 0.6694, 0.6118], ["Ga", 0.8424, 0.168, 0.6113], ["N", 0.1706, 0.666, 0.5962], ["N", 0.3368, 0.9961, 0.5964], ["N", 0.1745, 0.1623, 0.5945], ["N", 0.3402, 0.4968, 0.5956], ["N", 0.5022, 0.8322, 0.5959], ["N", 0.5083, 0.335, 0.5975], ["N", 0.6701, 0.6668, 0.5966], ["N", 0.838, 0.9982, 0.5976], ["N", 0.6751, 0.1673, 0.596], ["N", 0.8415, 0.5036, 0.5974], ["N", 0.0031, 0.8317, 0.5965], ["N", 0.0063, 0.3318, 0.5961], ["Ga", 0.1667, 0.6665, 0.5536], ["Ga", 0.3334, 0.9998, 0.5538], ["Ga", 0.1676, 0.1662, 0.553], ["Ga", 0.3345, 0.499, 0.5536], ["Ga", 0.5003, 0.8333, 0.5533], ["Ga", 0.5008, 0.3339, 0.5545], ["Ga", 0.6666, 0.6659, 0.5541], ["Ga", 0.8341, 0.0002, 0.5543], ["Ga", 0.6683, 0.1672, 0.5537], ["Ga", 0.8344, 0.5009, 0.5543], ["Ga", 0.9998, 0.8329, 0.554], ["Ga", 0.0005, 0.3331, 0.5539], ["N", 0.0, 0.5, 0.5401], ["N", 0.1667, 0.8333, 0.5401], ["N", 0.0, 0.0, 0.5401], ["N", 0.1667, 0.3333, 0.5401], ["N", 0.3333, 0.6667, 0.5401], ["N", 0.3333, 0.1667, 0.5401], ["N", 0.5, 0.5, 0.5401], ["N", 0.6667, 0.8333, 0.5401], ["N", 0.5, 0.0, 0.5401], ["N", 0.6667, 0.3333, 0.5401], ["N", 0.8333, 0.6667, 0.5401], ["N", 0.8333, 0.1667, 0.5401], ["Ga", 0.0, 0.5, 0.4975], ["Ga", 0.1667, 0.8333, 0.4975], ["Ga", 0.0, 0.0, 0.4975], ["Ga", 0.1667, 0.3333, 0.4975], ["Ga", 0.3333, 0.6667, 0.4975], ["Ga", 0.3333, 0.1667, 0.4975], ["Ga", 0.5, 0.5, 0.4975], ["Ga", 0.6667, 0.8333, 0.4975], ["Ga", 0.5, 0.0, 0.4975], ["Ga", 0.6667, 0.3333, 0.4975], ["Ga", 0.8333, 0.6667, 0.4975], ["Ga", 0.8333, 0.1667, 0.4975], ["N", 0.1667, 0.6667, 0.4836], ["N", 0.3333, 1.0, 0.4836], ["N", 0.1667, 0.1667, 0.4836], ["N", 0.3333, 0.5, 0.4836], ["N", 0.5, 0.8333, 0.4836], ["N", 0.5, 0.3333, 0.4836], ["N", 0.6667, 0.6667, 0.4836], ["N", 0.8333, 1.0, 0.4836], ["N", 0.6667, 0.1667, 0.4836], ["N", 0.8333, 0.5, 0.4836], ["N", 0.0, 0.8333, 0.4836], ["N", 1.0, 0.3333, 0.4836], ["Ga", 0.1667, 0.6667, 0.441], ["Ga", 0.3333, 1.0, 0.441], ["Ga", 0.1667, 0.1667, 0.441], ["Ga", 0.3333, 0.5, 0.441], ["Ga", 0.5, 0.8333, 0.441], ["Ga", 0.5, 0.3333, 0.441], ["Ga", 0.6667, 0.6667, 0.441], ["Ga", 0.8333, 1.0, 0.441], ["Ga", 0.6667, 0.1667, 0.441], ["Ga", 0.8333, 0.5, 0.441], ["Ga", 0.0, 0.8333, 0.441], ["Ga", 1.0, 0.3333, 0.441], ["N", 0.0, 0.5, 0.427], ["N", 0.1667, 0.8333, 0.427], ["N", 0.0, 0.0, 0.427], ["N", 0.1667, 0.3333, 0.427], ["N", 0.3333, 0.6667, 0.427], ["N", 0.3333, 0.1667, 0.427], ["N", 0.5, 0.5, 0.427], ["N", 0.6667, 0.8333, 0.427], ["N", 0.5, 0.0, 0.427], ["N", 0.6667, 0.3333, 0.427], ["N", 0.8333, 0.6667, 0.427], ["N", 0.8333, 0.1667, 0.427], ["Ga", 0.0, 0.5, 0.3845], ["Ga", 0.1667, 0.8333, 0.3845], ["Ga", 0.0, 0.0, 0.3845], ["Ga", 0.1667, 0.3333, 0.3845], ["Ga", 0.3333, 0.6667, 0.3845], ["Ga", 0.3333, 0.1667, 0.3845], ["Ga", 0.5, 0.5, 0.3845], ["Ga", 0.6667, 0.8333, 0.3845], ["Ga", 0.5, 0.0, 0.3845], ["Ga", 0.6667, 0.3333, 0.3845], ["Ga", 0.8333, 0.6667, 0.3845], ["Ga", 0.8333, 0.1667, 0.3845], ["N", 0.1667, 0.6667, 0.3705], ["N", 0.3333, 1.0, 0.3705], ["N", 0.1667, 0.1667, 0.3705], ["N", 0.3333, 0.5, 0.3705], ["N", 0.5, 0.8333, 0.3705], ["N", 0.5, 0.3333, 0.3705], ["N", 0.6667, 0.6667, 0.3705], ["N", 0.8333, 1.0, 0.3705], ["N", 0.6667, 0.1667, 0.3705], ["N", 0.8333, 0.5, 0.3705], ["N", 0.0, 0.8333, 0.3705], ["N", 1.0, 0.3333, 0.3705], ["H", 0.3333, 1.0, 0.3483], ["H", 0.1667, 0.1667, 0.3483], ["H", 0.3333, 0.5, 0.3483], ["H", 0.5, 0.8333, 0.3483], ["H", 0.6667, 0.6667, 0.3483], ["H", 0.6667, 0.1667, 0.3483], ["H", 0.8333, 0.5, 0.3483], ["H", 0.0, 0.8333, 0.3483], ["H", 1.0, 0.3333, 0.3483], ["Ga", 0.0023, 0.5044, 0.0], ["Ga", 0.1678, 0.8401, 0.0003], ["Ga", 0.9932, 0.9959, 0.9981], ["Ga", 0.1546, 0.3315, 0.9976], ["Ga", 0.3308, 0.6707, 0.0024], ["Ga", 0.3407, 0.191, 0.9974], ["Ga", 0.4833, 0.4826, 0.9991], ["Ga", 0.6623, 0.8284, 0.0034], ["Ga", 0.4977, 0.0002, 0.0003], ["Ga", 0.6648, 0.3336, 0.0024], ["Ga", 0.8363, 0.6663, 0.0037], ["Ga", 0.8243, 0.1646, 0.9985], ["N", 0.1647, 0.6722, 0.0152], ["N", 0.3332, 0.0118, 0.0117], ["N", 0.1611, 0.1677, 0.0107], ["N", 0.3237, 0.4974, 0.0126], ["N", 0.498, 0.834, 0.0154], ["N", 0.5045, 0.3355, 0.017], ["N", 0.6585, 0.6561, 0.0129], ["N", 0.8306, 0.0007, 0.0138], ["N", 0.6626, 0.1662, 0.0147], ["N", 0.834, 0.4978, 0.0142], ["N", 0.002, 0.8384, 0.015], ["N", 0.9925, 0.3321, 0.0129], ["Ga", 0.1659, 0.6675, 0.0571], ["Ga", 0.3337, 0.0026, 0.0556], ["Ga", 0.1661, 0.1667, 0.0553], ["Ga", 0.332, 0.4992, 0.0562], ["Ga", 0.4996, 0.8338, 0.0575], ["Ga", 0.5003, 0.3331, 0.058], ["Ga", 0.6647, 0.6641, 0.0566], ["Ga", 0.8342, 0.0012, 0.0564], ["Ga", 0.6665, 0.1664, 0.0569], ["Ga", 0.8336, 0.499, 0.0571], ["Ga", 0.0016, 0.8354, 0.0571], ["Ga", 0.9991, 0.333, 0.056], ["N", 0.0, 0.5, 0.0704], ["N", 0.1667, 0.8333, 0.0704], ["N", 0.0, 0.0, 0.0704], ["N", 0.1667, 0.3333, 0.0704], ["N", 0.3333, 0.6667, 0.0704], ["N", 0.3333, 0.1667, 0.0704], ["N", 0.5, 0.5, 0.0704], ["N", 0.6667, 0.8333, 0.0704], ["N", 0.5, 0.0, 0.0704], ["N", 0.6667, 0.3333, 0.0704], ["N", 0.8333, 0.6667, 0.0704], ["N", 0.8333, 0.1667, 0.0704], ["Ga", 0.0, 0.5, 0.113], ["Ga", 0.1667, 0.8333, 0.113], ["Ga", 0.0, 0.0, 0.113], ["Ga", 0.1667, 0.3333, 0.113], ["Ga", 0.3333, 0.6667, 0.113], ["Ga", 0.3333, 0.1667, 0.113], ["Ga", 0.5, 0.5, 0.113], ["Ga", 0.6667, 0.8333, 0.113], ["Ga", 0.5, 0.0, 0.113], ["Ga", 0.6667, 0.3333, 0.113], ["Ga", 0.8333, 0.6667, 0.113], ["Ga", 0.8333, 0.1667, 0.113], ["N", 0.1667, 0.6667, 0.127], ["N", 0.3333, 1.0, 0.127], ["N", 0.1667, 0.1667, 0.127], ["N", 0.3333, 0.5, 0.127], ["N", 0.5, 0.8333, 0.127], ["N", 0.5, 0.3333, 0.127], ["N", 0.6667, 0.6667, 0.127], ["N", 0.8333, 1.0, 0.127], ["N", 0.6667, 0.1667, 0.127], ["N", 0.8333, 0.5, 0.127], ["N", 0.0, 0.8333, 0.127], ["N", 1.0, 0.3333, 0.127], ["Ga", 0.1667, 0.6667, 0.1695], ["Ga", 0.3333, 1.0, 0.1695], ["Ga", 0.1667, 0.1667, 0.1695], ["Ga", 0.3333, 0.5, 0.1695], ["Ga", 0.5, 0.8333, 0.1695], ["Ga", 0.5, 0.3333, 0.1695], ["Ga", 0.6667, 0.6667, 0.1695], ["Ga", 0.8333, 1.0, 0.1695], ["Ga", 0.6667, 0.1667, 0.1695], ["Ga", 0.8333, 0.5, 0.1695], ["Ga", 0.0, 0.8333, 0.1695], ["Ga", 1.0, 0.3333, 0.1695], ["N", 0.0, 0.5, 0.1835], ["N", 0.1667, 0.8333, 0.1835], ["N", 0.0, 0.0, 0.1835], ["N", 0.1667, 0.3333, 0.1835], ["N", 0.3333, 0.6667, 0.1835], ["N", 0.3333, 0.1667, 0.1835], ["N", 0.5, 0.5, 0.1835], ["N", 0.6667, 0.8333, 0.1835], ["N", 0.5, 0.0, 0.1835], ["N", 0.6667, 0.3333, 0.1835], ["N", 0.8333, 0.6667, 0.1835], ["N", 0.8333, 0.1667, 0.1835], ["Ga", 0.0, 0.5, 0.226], ["Ga", 0.1667, 0.8333, 0.226], ["Ga", 0.0, 0.0, 0.226], ["Ga", 0.1667, 0.3333, 0.226], ["Ga", 0.3333, 0.6667, 0.226], ["Ga", 0.3333, 0.1667, 0.226], ["Ga", 0.5, 0.5, 0.226], ["Ga", 0.6667, 0.8333, 0.226], ["Ga", 0.5, 0.0, 0.226], ["Ga", 0.6667, 0.3333, 0.226], ["Ga", 0.8333, 0.6667, 0.226], ["Ga", 0.8333, 0.1667, 0.226], ["N", 0.1667, 0.6667, 0.24], ["N", 0.3333, 1.0, 0.24], ["N", 0.1667, 0.1667, 0.24], ["N", 0.3333, 0.5, 0.24], ["N", 0.5, 0.8333, 0.24], ["N", 0.5, 0.3333, 0.24], ["N", 0.6667, 0.6667, 0.24], ["N", 0.8333, 1.0, 0.24], ["N", 0.6667, 0.1667, 0.24], ["N", 0.8333, 0.5, 0.24], ["N", 0.0, 0.8333, 0.24], ["N", 1.0, 0.3333, 0.24], ["H", 0.3333, 1.0, 0.2622], ["H", 0.1667, 0.1667, 0.2622], ["H", 0.3333, 0.5, 0.2622], ["H", 0.5, 0.8333, 0.2622], ["H", 0.6667, 0.6667, 0.2622], ["H", 0.6667, 0.1667, 0.2622], ["H", 0.8333, 0.5, 0.2622], ["H", 0.0, 0.8333, 0.2622], ["H", 1.0, 0.3333, 0.2622], ["Al", 0.6281, 0.8362, 0.7903], ["Be", 0.7919, 0.819, 0.8403], ["O", 0.8027, 0.8357, 0.9119], ["Al", 0.8975, 0.1147, 0.8722], ["Al", 0.5839, 0.0937, 0.7253], ["Al", 0.8838, 0.5286, 0.7255], ["O", 0.6438, 0.9443, 0.9084], ["Al", 0.1796, 0.1273, 0.8801], ["Al", 0.7832, 0.7634, 0.9467], ["O", 0.2188, 0.8517, 0.7596], ["Al", 0.159, 0.6603, 0.774], ["Al", 0.6647, 0.9619, 0.9461], ["O", 0.7366, 0.5176, 0.8122], ["N", 0.4846, 0.9598, 0.852], ["Al", 0.8572, 0.3383, 0.6672], ["O", 0.9132, 0.8773, 0.7488], ["Al", 0.6753, 0.0023, 0.664], ["O", 0.4949, 0.9024, 0.7925], ["Al", 0.7338, 0.2872, 0.8847], ["N", 0.0509, 0.9501, 0.8918], ["Al", 0.7798, 0.6075, 0.8981], ["O", 0.0463, 0.028, 0.6495], ["Al", 0.2731, 0.8296, 0.724], ["Al", 0.6498, 0.1095, 0.8351], ["N", 0.1833, 0.3159, 0.65], ["Al", 0.0828, 0.664, 0.6726], ["Al", 0.3717, 0.1484, 0.7206], ["N", 0.4582, 0.4388, 0.8417], ["O", 0.2578, 0.4281, 0.7465], ["N", 0.8478, 0.7264, 0.8609], ["O", 0.8811, 0.6927, 0.9646], ["Al", 0.2068, 0.2992, 0.7194], ["Al", 0.5076, 0.5615, 0.9096], ["O", 0.4578, 0.9142, 0.7335], ["N", 0.335, 0.5153, 0.9223], ["Al", 0.5639, 0.8366, 0.7248], ["O", 0.5411, 0.1894, 0.7005], ["N", 0.6621, 0.5839, 0.9306], ["Al", 0.2906, 0.5795, 0.7217], ["Al", 0.0129, 0.0271, 0.9233], ["Be", 0.8872, 0.868, 0.8823], ["Be", 0.3815, 0.3663, 0.8119], ["O", 0.9791, 0.2776, 0.763], ["Al", 0.5567, 0.3995, 0.9417], ["O", 0.6937, 0.316, 0.6512], ["O", 0.9401, 0.6343, 0.6941], ["Al", 0.3349, 0.6505, 0.8923], ["N", 0.7858, 0.1524, 0.9571], ["N", 0.0239, 0.4928, 0.6525], ["Al", 0.0959, 0.1501, 0.8218], ["N", 0.5122, 0.5151, 0.6555], ["O", 0.9566, 0.9597, 0.9585], ["O", 0.6542, 0.9897, 0.701], ["O", 0.4453, 0.3001, 0.79], ["Al", 0.522, 0.172, 0.6631], ["N", 0.397, 0.3444, 0.966], ["Al", 0.1529, 0.381, 0.7783], ["Al", 0.3836, 0.0552, 0.8425], ["O", 0.2114, 0.1269, 0.7429], ["Al", 0.3392, 0.8394, 0.9456], ["O", 0.2788, 0.9793, 0.7022], ["Al", 0.823, 0.5568, 0.8457], ["Al", 0.4875, 0.6681, 0.6659], ["O", 0.0312, 0.5363, 0.9598], ["Be", 0.6752, 0.8381, 0.8911], ["O", 0.6706, 0.8221, 0.9627], ["O", 0.7948, 0.9277, 0.8641], ["O", 0.4631, 0.1221, 0.7508], ["O", 0.1869, 0.1761, 0.9189], ["Al", 0.1796, 0.474, 0.6615], ["O", 0.5257, 0.7312, 0.8198], ["O", 0.592, 0.1537, 0.9068], ["N", 0.3036, 0.632, 0.8522], ["O", 0.3652, 0.8273, 0.908], ["O", 0.6282, 0.8307, 0.6504], ["N", 0.094, 0.0077, 0.8012], ["Al", 0.3986, 0.965, 0.773], ["O", 0.1564, 0.5744, 0.9082], ["Be", 0.8896, 0.7466, 0.6853], ["O", 0.7801, 0.1785, 0.8639], ["O", 0.5372, 0.0275, 0.6494], ["O", 0.7579, 0.3475, 0.7835], ["O", 0.332, 0.0249, 0.8032], ["Al", 0.7391, 0.7103, 0.7371], ["N", 0.5705, 0.2244, 0.8365], ["N", 0.3534, 0.1616, 0.652], ["N", 0.9923, 0.5607, 0.8529], ["O", 0.6399, 0.318, 0.9596], ["Al", 0.6283, 0.1663, 0.9452], ["N", 0.0195, 0.1609, 0.7088], ["O", 0.3445, 0.1612, 0.8665], ["O", 0.8191, 0.6784, 0.6511], ["O", 0.7406, 0.1479, 0.7441], ["Al", 0.1945, 0.5287, 0.9426], ["O", 0.1482, 0.8222, 0.6508], ["Al", 0.5153, 0.9705, 0.8914], ["O", 0.3167, 0.6836, 0.9624], ["N", 0.2185, 0.2882, 0.799], ["Al", 0.143, 0.5822, 0.8326], ["O", 0.9319, 0.1277, 0.911], ["Al", 0.0334, 0.0046, 0.7253], ["Al", 0.0155, 0.6814, 0.9456], ["Al", 0.8474, 0.5519, 0.78], ["Al", 0.1723, 0.9778, 0.6701], ["Be", 0.681, 0.6112, 0.6687], ["Al", 0.2972, 0.3402, 0.932], ["Al", 0.9363, 0.2581, 0.9335], ["O", 0.4568, 0.3665, 0.9078], ["Al", 0.6107, 0.3367, 0.8041], ["Al", 0.5091, 0.3352, 0.8642], ["N", 0.5065, 0.9856, 0.9586], ["N", 0.7649, 0.5659, 0.7466], ["Al", 0.1506, 0.8706, 0.8108], ["Al", 0.4599, 0.6008, 0.8474], ["O", 0.1864, 0.8913, 0.8492], ["N", 0.6359, 0.7843, 0.7532], ["O", 0.3285, 0.6325, 0.6483], ["N", 0.7073, 0.4379, 0.8772], ["Al", 0.9089, 0.2307, 0.7265], ["O", 0.2032, 0.4414, 0.6973], ["O", 0.0211, 0.9012, 0.6949], ["Al", 0.4086, 0.8004, 0.8274], ["O", 0.9935, 0.5594, 0.7565], ["Al", 0.9325, 0.8644, 0.7867], ["O", 0.4574, 0.6856, 0.7027], ["O", 0.7884, 0.8455, 0.8071], ["N", 0.0707, 0.1791, 0.8581], ["O", 0.8894, 0.3562, 0.9084], ["N", 0.8503, 0.1631, 0.6544], ["O", 0.9772, 0.7317, 0.7963], ["O", 0.179, 0.8291, 0.9582], ["Al", 0.8084, 0.2229, 0.779], ["O", 0.7329, 0.701, 0.6975], ["O", 0.2845, 0.6761, 0.7495], ["O", 0.2242, 0.748, 0.8098], ["O", 0.1287, 0.504, 0.7975], ["Al", 0.9975, 0.5295, 0.8921], ["Al", 0.3561, 0.3287, 0.6644], ["Al", 0.0464, 0.7974, 0.8748], ["N", 0.5345, 0.6906, 0.8829], ["Al", 0.0181, 0.1591, 0.6665], ["O", 0.2107, 0.6911, 0.6984], ["O", 0.88, 0.3594, 0.7064], ["N", 0.9663, 0.6655, 0.9077], ["Al", 0.2654, 0.1542, 0.7825], ["O", 0.3448, 0.2855, 0.7022], ["O", 0.7531, 0.1019, 0.8067], ["O", 0.1068, 0.3423, 0.9546]]}, "structure_after_r2scan": {"lattice_angstrom": [[9.567, 5.524, 0.0], [-9.567, 5.524, 0.0], [0.0, 0.0, 45.958]], "sites_fractional": [["Ga", 0.0066, 0.4988, 0.6111], ["Ga", 0.1669, 0.8313, 0.6098], ["Ga", 0.0086, 0.0018, 0.6102], ["Ga", 0.1729, 0.3281, 0.6098], ["Ga", 0.3352, 0.6624, 0.6082], ["Ga", 0.3375, 0.165, 0.6108], ["Ga", 0.5063, 0.5025, 0.6127], ["Ga", 0.6675, 0.8314, 0.6097], ["Ga", 0.5044, 0.0005, 0.6089], ["Ga", 0.6762, 0.3356, 0.6101], ["Ga", 0.8361, 0.6703, 0.6119], ["Ga", 0.8409, 0.1685, 0.6116], ["N", 0.1698, 0.6667, 0.5964], ["N", 0.3357, 0.9968, 0.5965], ["N", 0.1734, 0.1645, 0.5949], ["N", 0.339, 0.4974, 0.5957], ["N", 0.5012, 0.8325, 0.596], ["N", 0.5078, 0.3358, 0.5975], ["N", 0.6688, 0.6672, 0.5966], ["N", 0.837, 0.9987, 0.5976], ["N", 0.6737, 0.1676, 0.596], ["N", 0.8406, 0.5039, 0.5975], ["N", 0.0017, 0.8331, 0.5963], ["N", 0.0053, 0.3322, 0.5962], ["Ga", 0.1666, 0.6665, 0.5539], ["Ga", 0.3333, 0.9999, 0.554], ["Ga", 0.1677, 0.1666, 0.5535], ["Ga", 0.3343, 0.4988, 0.5539], ["Ga", 0.5001, 0.8334, 0.5536], ["Ga", 0.5009, 0.3342, 0.5547], ["Ga", 0.6664, 0.666, 0.5543], ["Ga", 0.8341, 0.0003, 0.5545], ["Ga", 0.6682, 0.1673, 0.5539], ["Ga", 0.8344, 0.5009, 0.5546], ["Ga", 0.9996, 0.8332, 0.5541], ["Ga", 0.0006, 0.3331, 0.5542], ["N", 0.0, 0.5, 0.5401], ["N", 0.1667, 0.8333, 0.5401], ["N", 0.0, 0.0, 0.5401], ["N", 0.1667, 0.3333, 0.5401], ["N", 0.3333, 0.6667, 0.5401], ["N", 0.3333, 0.1667, 0.5401], ["N", 0.5, 0.5, 0.5401], ["N", 0.6667, 0.8333, 0.5401], ["N", 0.5, 0.0, 0.5401], ["N", 0.6667, 0.3333, 0.5401], ["N", 0.8333, 0.6667, 0.5401], ["N", 0.8333, 0.1667, 0.5401], ["Ga", 0.0, 0.5, 0.4975], ["Ga", 0.1667, 0.8333, 0.4975], ["Ga", 0.0, 0.0, 0.4975], ["Ga", 0.1667, 0.3333, 0.4975], ["Ga", 0.3333, 0.6667, 0.4975], ["Ga", 0.3333, 0.1667, 0.4975], ["Ga", 0.5, 0.5, 0.4975], ["Ga", 0.6667, 0.8333, 0.4975], ["Ga", 0.5, 0.0, 0.4975], ["Ga", 0.6667, 0.3333, 0.4975], ["Ga", 0.8333, 0.6667, 0.4975], ["Ga", 0.8333, 0.1667, 0.4975], ["N", 0.1667, 0.6667, 0.4836], ["N", 0.3333, 1.0, 0.4836], ["N", 0.1667, 0.1667, 0.4836], ["N", 0.3333, 0.5, 0.4836], ["N", 0.5, 0.8333, 0.4836], ["N", 0.5, 0.3333, 0.4836], ["N", 0.6667, 0.6667, 0.4836], ["N", 0.8333, 1.0, 0.4836], ["N", 0.6667, 0.1667, 0.4836], ["N", 0.8333, 0.5, 0.4836], ["N", 0.0, 0.8333, 0.4836], ["N", 1.0, 0.3333, 0.4836], ["Ga", 0.1667, 0.6667, 0.441], ["Ga", 0.3333, 1.0, 0.441], ["Ga", 0.1667, 0.1667, 0.441], ["Ga", 0.3333, 0.5, 0.441], ["Ga", 0.5, 0.8333, 0.441], ["Ga", 0.5, 0.3333, 0.441], ["Ga", 0.6667, 0.6667, 0.441], ["Ga", 0.8333, 1.0, 0.441], ["Ga", 0.6667, 0.1667, 0.441], ["Ga", 0.8333, 0.5, 0.441], ["Ga", 0.0, 0.8333, 0.441], ["Ga", 1.0, 0.3333, 0.441], ["N", 0.0, 0.5, 0.427], ["N", 0.1667, 0.8333, 0.427], ["N", 0.0, 0.0, 0.427], ["N", 0.1667, 0.3333, 0.427], ["N", 0.3333, 0.6667, 0.427], ["N", 0.3333, 0.1667, 0.427], ["N", 0.5, 0.5, 0.427], ["N", 0.6667, 0.8333, 0.427], ["N", 0.5, 0.0, 0.427], ["N", 0.6667, 0.3333, 0.427], ["N", 0.8333, 0.6667, 0.427], ["N", 0.8333, 0.1667, 0.427], ["Ga", 0.0, 0.5, 0.3845], ["Ga", 0.1667, 0.8333, 0.3845], ["Ga", 0.0, 0.0, 0.3845], ["Ga", 0.1667, 0.3333, 0.3845], ["Ga", 0.3333, 0.6667, 0.3845], ["Ga", 0.3333, 0.1667, 0.3845], ["Ga", 0.5, 0.5, 0.3845], ["Ga", 0.6667, 0.8333, 0.3845], ["Ga", 0.5, 0.0, 0.3845], ["Ga", 0.6667, 0.3333, 0.3845], ["Ga", 0.8333, 0.6667, 0.3845], ["Ga", 0.8333, 0.1667, 0.3845], ["N", 0.1667, 0.6667, 0.3705], ["N", 0.3333, 1.0, 0.3705], ["N", 0.1667, 0.1667, 0.3705], ["N", 0.3333, 0.5, 0.3705], ["N", 0.5, 0.8333, 0.3705], ["N", 0.5, 0.3333, 0.3705], ["N", 0.6667, 0.6667, 0.3705], ["N", 0.8333, 1.0, 0.3705], ["N", 0.6667, 0.1667, 0.3705], ["N", 0.8333, 0.5, 0.3705], ["N", 0.0, 0.8333, 0.3705], ["N", 1.0, 0.3333, 0.3705], ["H", 0.3333, 1.0, 0.3483], ["H", 0.1667, 0.1667, 0.3483], ["H", 0.3333, 0.5, 0.3483], ["H", 0.5, 0.8333, 0.3483], ["H", 0.6667, 0.6667, 0.3483], ["H", 0.6667, 0.1667, 0.3483], ["H", 0.8333, 0.5, 0.3483], ["H", 0.0, 0.8333, 0.3483], ["H", 1.0, 0.3333, 0.3483], ["Ga", 0.0005, 0.5045, 0.9999], ["Ga", 0.1658, 0.8394, 0.0], ["Ga", 0.9917, 0.9961, 0.9981], ["Ga", 0.152, 0.3311, 0.9971], ["Ga", 0.3289, 0.6704, 0.0022], ["Ga", 0.3384, 0.1911, 0.9971], ["Ga", 0.4804, 0.4813, 0.9987], ["Ga", 0.6609, 0.8286, 0.0033], ["Ga", 0.4963, 0.9999, 0.0], ["Ga", 0.6623, 0.3329, 0.0021], ["Ga", 0.8346, 0.6666, 0.0034], ["Ga", 0.8222, 0.1641, 0.9984], ["N", 0.1633, 0.6722, 0.0154], ["N", 0.3315, 0.0115, 0.0117], ["N", 0.1595, 0.1681, 0.0111], ["N", 0.3219, 0.4971, 0.0127], ["N", 0.4964, 0.8335, 0.0154], ["N", 0.5027, 0.3352, 0.0171], ["N", 0.657, 0.6561, 0.013], ["N", 0.8291, 0.0006, 0.0141], ["N", 0.6609, 0.1662, 0.0147], ["N", 0.8317, 0.4977, 0.0142], ["N", 0.0006, 0.8381, 0.0151], ["N", 0.9907, 0.332, 0.0131], ["Ga", 0.1658, 0.6676, 0.057], ["Ga", 0.3333, 0.0026, 0.0552], ["Ga", 0.1657, 0.1668, 0.055], ["Ga", 0.3315, 0.499, 0.0559], ["Ga", 0.4994, 0.8338, 0.0573], ["Ga", 0.5003, 0.3332, 0.0578], ["Ga", 0.6643, 0.6639, 0.0563], ["Ga", 0.834, 0.0013, 0.0563], ["Ga", 0.6662, 0.1664, 0.0567], ["Ga", 0.8333, 0.4989, 0.0568], ["Ga", 0.0015, 0.8353, 0.0569], ["Ga", 0.9988, 0.3329, 0.0558], ["N", 0.0, 0.5, 0.0704], ["N", 0.1667, 0.8333, 0.0704], ["N", 0.0, 0.0, 0.0704], ["N", 0.1667, 0.3333, 0.0704], ["N", 0.3333, 0.6667, 0.0704], ["N", 0.3333, 0.1667, 0.0704], ["N", 0.5, 0.5, 0.0704], ["N", 0.6667, 0.8333, 0.0704], ["N", 0.5, 0.0, 0.0704], ["N", 0.6667, 0.3333, 0.0704], ["N", 0.8333, 0.6667, 0.0704], ["N", 0.8333, 0.1667, 0.0704], ["Ga", 0.0, 0.5, 0.113], ["Ga", 0.1667, 0.8333, 0.113], ["Ga", 0.0, 0.0, 0.113], ["Ga", 0.1667, 0.3333, 0.113], ["Ga", 0.3333, 0.6667, 0.113], ["Ga", 0.3333, 0.1667, 0.113], ["Ga", 0.5, 0.5, 0.113], ["Ga", 0.6667, 0.8333, 0.113], ["Ga", 0.5, 0.0, 0.113], ["Ga", 0.6667, 0.3333, 0.113], ["Ga", 0.8333, 0.6667, 0.113], ["Ga", 0.8333, 0.1667, 0.113], ["N", 0.1667, 0.6667, 0.127], ["N", 0.3333, 1.0, 0.127], ["N", 0.1667, 0.1667, 0.127], ["N", 0.3333, 0.5, 0.127], ["N", 0.5, 0.8333, 0.127], ["N", 0.5, 0.3333, 0.127], ["N", 0.6667, 0.6667, 0.127], ["N", 0.8333, 1.0, 0.127], ["N", 0.6667, 0.1667, 0.127], ["N", 0.8333, 0.5, 0.127], ["N", 0.0, 0.8333, 0.127], ["N", 1.0, 0.3333, 0.127], ["Ga", 0.1667, 0.6667, 0.1695], ["Ga", 0.3333, 1.0, 0.1695], ["Ga", 0.1667, 0.1667, 0.1695], ["Ga", 0.3333, 0.5, 0.1695], ["Ga", 0.5, 0.8333, 0.1695], ["Ga", 0.5, 0.3333, 0.1695], ["Ga", 0.6667, 0.6667, 0.1695], ["Ga", 0.8333, 1.0, 0.1695], ["Ga", 0.6667, 0.1667, 0.1695], ["Ga", 0.8333, 0.5, 0.1695], ["Ga", 0.0, 0.8333, 0.1695], ["Ga", 1.0, 0.3333, 0.1695], ["N", 0.0, 0.5, 0.1835], ["N", 0.1667, 0.8333, 0.1835], ["N", 0.0, 0.0, 0.1835], ["N", 0.1667, 0.3333, 0.1835], ["N", 0.3333, 0.6667, 0.1835], ["N", 0.3333, 0.1667, 0.1835], ["N", 0.5, 0.5, 0.1835], ["N", 0.6667, 0.8333, 0.1835], ["N", 0.5, 0.0, 0.1835], ["N", 0.6667, 0.3333, 0.1835], ["N", 0.8333, 0.6667, 0.1835], ["N", 0.8333, 0.1667, 0.1835], ["Ga", 0.0, 0.5, 0.226], ["Ga", 0.1667, 0.8333, 0.226], ["Ga", 0.0, 0.0, 0.226], ["Ga", 0.1667, 0.3333, 0.226], ["Ga", 0.3333, 0.6667, 0.226], ["Ga", 0.3333, 0.1667, 0.226], ["Ga", 0.5, 0.5, 0.226], ["Ga", 0.6667, 0.8333, 0.226], ["Ga", 0.5, 0.0, 0.226], ["Ga", 0.6667, 0.3333, 0.226], ["Ga", 0.8333, 0.6667, 0.226], ["Ga", 0.8333, 0.1667, 0.226], ["N", 0.1667, 0.6667, 0.24], ["N", 0.3333, 1.0, 0.24], ["N", 0.1667, 0.1667, 0.24], ["N", 0.3333, 0.5, 0.24], ["N", 0.5, 0.8333, 0.24], ["N", 0.5, 0.3333, 0.24], ["N", 0.6667, 0.6667, 0.24], ["N", 0.8333, 1.0, 0.24], ["N", 0.6667, 0.1667, 0.24], ["N", 0.8333, 0.5, 0.24], ["N", 0.0, 0.8333, 0.24], ["N", 1.0, 0.3333, 0.24], ["H", 0.3333, 1.0, 0.2622], ["H", 0.1667, 0.1667, 0.2622], ["H", 0.3333, 0.5, 0.2622], ["H", 0.5, 0.8333, 0.2622], ["H", 0.6667, 0.6667, 0.2622], ["H", 0.6667, 0.1667, 0.2622], ["H", 0.8333, 0.5, 0.2622], ["H", 0.0, 0.8333, 0.2622], ["H", 1.0, 0.3333, 0.2622], ["Al", 0.617, 0.8268, 0.7902], ["Be", 0.7834, 0.8132, 0.8407], ["O", 0.7982, 0.8391, 0.9126], ["Al", 0.8906, 0.112, 0.8722], ["Al", 0.5778, 0.0917, 0.7263], ["Al", 0.8753, 0.5255, 0.7259], ["O", 0.6366, 0.9425, 0.9083], ["Al", 0.1717, 0.1242, 0.8802], ["Al", 0.7763, 0.7596, 0.9463], ["O", 0.2133, 0.8467, 0.7588], ["Al", 0.1508, 0.6562, 0.7734], ["Al", 0.6621, 0.9607, 0.9456], ["O", 0.7292, 0.5135, 0.8126], ["N", 0.4786, 0.9565, 0.8518], ["Al", 0.8542, 0.338, 0.6677], ["O", 0.9048, 0.8733, 0.7492], ["Al", 0.6732, 0.0024, 0.6644], ["O", 0.4882, 0.8981, 0.7922], ["Al", 0.7267, 0.2847, 0.8845], ["N", 0.0444, 0.9476, 0.8923], ["Al", 0.7754, 0.6037, 0.8979], ["O", 0.0457, 0.0316, 0.6498], ["Al", 0.268, 0.8227, 0.7231], ["Al", 0.6437, 0.1077, 0.8352], ["N", 0.1808, 0.3205, 0.6511], ["Al", 0.0726, 0.6645, 0.6723], ["Al", 0.3663, 0.1456, 0.721], ["N", 0.4493, 0.4348, 0.8424], ["O", 0.2621, 0.4201, 0.7487], ["N", 0.8414, 0.7228, 0.8616], ["O", 0.8775, 0.6932, 0.9644], ["Al", 0.202, 0.2906, 0.7212], ["Al", 0.5022, 0.558, 0.9088], ["O", 0.4525, 0.9103, 0.7329], ["N", 0.3318, 0.5137, 0.9227], ["Al", 0.5623, 0.8373, 0.7248], ["O", 0.5365, 0.186, 0.7009], ["N", 0.6573, 0.5817, 0.9304], ["Al", 0.3064, 0.5686, 0.7253], ["Al", 0.0048, 0.0244, 0.9234], ["Be", 0.8801, 0.8656, 0.8826], ["Be", 0.3741, 0.3616, 0.8128], ["O", 0.9753, 0.276, 0.7633], ["Al", 0.5528, 0.3971, 0.9411], ["O", 0.691, 0.3159, 0.6514], ["O", 0.93, 0.6299, 0.6943], ["Al", 0.3292, 0.6477, 0.8921], ["N", 0.7813, 0.151, 0.9573], ["N", 0.0206, 0.4925, 0.6529], ["Al", 0.0864, 0.1449, 0.8224], ["N", 0.5103, 0.5149, 0.6556], ["O", 0.954, 0.9618, 0.9591], ["O", 0.6536, 0.9892, 0.7013], ["O", 0.4372, 0.2946, 0.7907], ["Al", 0.5188, 0.1718, 0.6636], ["N", 0.3931, 0.3416, 0.9662], ["Al", 0.1482, 0.3763, 0.7794], ["Al", 0.3766, 0.0517, 0.8427], ["O", 0.2034, 0.1252, 0.7432], ["Al", 0.3353, 0.8379, 0.9454], ["O", 0.2722, 0.9793, 0.7023], ["Al", 0.8171, 0.5528, 0.8457], ["Al", 0.4871, 0.669, 0.6663], ["O", 0.0271, 0.5367, 0.9602], ["Be", 0.6692, 0.8366, 0.8911], ["O", 0.6671, 0.8216, 0.963], ["O", 0.789, 0.9246, 0.8643], ["O", 0.4558, 0.117, 0.7512], ["O", 0.1788, 0.1748, 0.9192], ["Al", 0.18, 0.4811, 0.6641], ["O", 0.5141, 0.723, 0.8194], ["O", 0.5845, 0.1512, 0.9069], ["N", 0.2953, 0.6288, 0.8523], ["O", 0.3595, 0.8254, 0.908], ["O", 0.6269, 0.8314, 0.6504], ["N", 0.0855, 0.0028, 0.8019], ["Al", 0.3897, 0.9596, 0.7732], ["O", 0.151, 0.5714, 0.9083], ["Be", 0.8831, 0.7452, 0.6859], ["O", 0.7715, 0.1738, 0.8645], ["O", 0.5357, 0.0283, 0.6495], ["O", 0.7486, 0.3434, 0.7837], ["O", 0.3227, 0.02, 0.8034], ["Al", 0.7307, 0.7051, 0.7373], ["N", 0.5634, 0.2213, 0.8371], ["N", 0.3524, 0.1643, 0.652], ["N", 0.983, 0.5517, 0.8526], ["O", 0.6343, 0.3151, 0.96], ["Al", 0.6239, 0.1644, 0.9449], ["N", 0.0143, 0.1586, 0.7093], ["O", 0.3363, 0.1564, 0.8667], ["O", 0.816, 0.6798, 0.6509], ["O", 0.7356, 0.1461, 0.7447], ["Al", 0.1916, 0.5267, 0.9423], ["O", 0.1371, 0.8224, 0.6502], ["Al", 0.5085, 0.9679, 0.891], ["O", 0.3119, 0.6823, 0.9625], ["N", 0.2109, 0.2822, 0.8], ["Al", 0.1357, 0.579, 0.8323], ["O", 0.9246, 0.1257, 0.9111], ["Al", 0.0249, 0.0002, 0.7258], ["Al", 0.0112, 0.68, 0.9453], ["Al", 0.8378, 0.5483, 0.7801], ["Al", 0.1658, 0.9761, 0.6708], ["Be", 0.678, 0.61, 0.6688], ["Al", 0.2949, 0.3382, 0.9313], ["Al", 0.9311, 0.2571, 0.9333], ["O", 0.4505, 0.3633, 0.9083], ["Al", 0.6028, 0.3332, 0.8045], ["Al", 0.5023, 0.3309, 0.8637], ["N", 0.5032, 0.9838, 0.9587], ["N", 0.7549, 0.5605, 0.7466], ["Al", 0.1415, 0.8658, 0.8113], ["Al", 0.4496, 0.5953, 0.8475], ["O", 0.1795, 0.8855, 0.8496], ["N", 0.6239, 0.7747, 0.7532], ["O", 0.3289, 0.6325, 0.6485], ["N", 0.6993, 0.4341, 0.8776], ["Al", 0.9038, 0.2288, 0.727], ["O", 0.2067, 0.4423, 0.6993], ["O", 0.0131, 0.8988, 0.695], ["Al", 0.4004, 0.796, 0.8273], ["O", 0.9838, 0.5549, 0.7569], ["Al", 0.924, 0.8608, 0.7872], ["O", 0.4569, 0.684, 0.7031], ["O", 0.7786, 0.8399, 0.8074], ["N", 0.064, 0.1775, 0.8585], ["O", 0.882, 0.3543, 0.9087], ["N", 0.848, 0.1637, 0.6545], ["O", 0.9688, 0.7279, 0.7964], ["O", 0.1755, 0.828, 0.9584], ["Al", 0.804, 0.2227, 0.7795], ["O", 0.7267, 0.6999, 0.6974], ["O", 0.2706, 0.6675, 0.7475], ["O", 0.2168, 0.745, 0.8094], ["O", 0.1258, 0.5027, 0.7972], ["Al", 0.9929, 0.5263, 0.8917], ["Al", 0.3529, 0.3297, 0.6651], ["Al", 0.0407, 0.7967, 0.8752], ["N", 0.5281, 0.6892, 0.8828], ["Al", 0.0159, 0.1613, 0.6672], ["O", 0.2083, 0.7004, 0.6951], ["O", 0.8745, 0.3565, 0.7066], ["N", 0.962, 0.6628, 0.9076], ["Al", 0.2576, 0.1492, 0.7836], ["O", 0.3397, 0.2821, 0.7026], ["O", 0.7503, 0.1038, 0.8074], ["O", 0.1002, 0.3419, 0.9553]]}, "definitions": "The barrier for holes is the channel's valence edge less the insulator's, and that for electrons is the insulator's conduction edge less the channel's. By our own rule, the glass's valence edge passes over one filled level for every 20 anions, which in oxides usually puts it 0.2 to 0.7 eV under the highest, and with nitrogen can put it further. Its conduction edge passes over up to as many empty levels that are spread over fewer than ten atoms.", "run_times": ["r²SCAN and HSE06 on the channel's crystal (4 atoms): 11 s on 16 vCPUs (Intel Xeon).", "melt, quench and vibrations of the glass with PET-MAD, 6 runs (131 atoms): 2,714 to 2,828 s each on 4 vCPUs (AMD EPYC).", "r²SCAN relaxation of the glass in the DFT code, 6 runs (131 atoms): 137 to 775 s each on 16 vCPUs (Intel Xeon).", "levels of the glass in the DFT code, once with HSE06 and twice with dielectric-dependent PBE0, 6 runs (131 atoms): 195 to 457 s each on 16 vCPUs (Intel Xeon).", "melt and quench of the insulator on the channel with PET-MAD, 10 runs (316 atoms): 913 to 2,798 s each on 16 vCPUs (AMD EPYC, Intel Xeon).", "r²SCAN relaxation of the stack in the DFT code, 10 runs (406 atoms): 286 to 985 s each on 16 vCPUs (Intel Xeon)."]}